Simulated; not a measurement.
{"formula": "VPd6Cu", "space_group": "P4/mmm", "property": "vacancy", "of": {"defect": "V vacancy", "charge": 0}, "method": {"name": "r²SCAN supercell, relaxed in a fixed cell", "program": "dft", "known_error": "In 25 pure metals the vacancy's energy was 0.3 eV from the measured one on average and up to 1.1 eV off; no alloy or metallic compound was checked, and of magnetic compounds only two oxides, whose O vacancies were 0.3 and 0.9 eV too high."}, "notes": ["It is in an antiferromagnetic supercell of 64 atoms that repeats every 10.9 Å.", "In the compound the chemical potential of V is at most its element's, and wherever it is lower, the vacancy costs less by as much.", "The remaining notes are on the crystal's structure and ground state.", "r²SCAN can give a metal moments that are too large, or that the real one lacks, and can choose the wrong order."], "values": {"formation_energy_with_its_atom_put_in_its_element_eV": 2.56, "the_same_with_no_atom_moved_eV": 2.58, "element_as": "bcc V (space group Im-3m)", "change_of_net_moment_muB": 1.3}, "structure": {"cell": {"a": 3.846, "c": 7.735}, "sites": [["V", "1a", 0, 0, 0], ["Pd", "1c", 0.5, 0.5, 0], ["Pd", "1d", 0.5, 0.5, 0.5], ["Pd", "4i", 0, 0.5, 0.2473], ["Cu", "1b", 0, 0, 0.5]], "relaxed_in": "r²SCAN", "starting_structure": "a calculated one from the Alexandria database"}, "ground_state": {"method": "r²SCAN", "program": "dft", "energy_above_hull_meV_per_atom": 8, "magnetic_order": "antiferromagnetic"}, "notes_on_the_results": {"notes": ["Relaxing moves the nearest atoms: 12 Pd by 0.01 Å outwards.", "A learned potential (PET-OMat) gave DFT its first guess, and found no other low minimum by pushing the atoms around this vacancy."]}, "run_times": {"this_property": ["The learned potential PET-OMat, relaxations of a supercell with a vacancy (63 atoms, 1 defect position): 27 s on 16 vCPUs (Intel Xeon).", "r²SCAN relaxation in a fixed cell, 2 runs (16 k-points, spin-polarised, 4 steps): 44 s (64 atoms) and 48 s (63 atoms) on 16 vCPUs (AMD EPYC).", "r²SCAN single point, 3 runs (spin-polarised): from 34 s (63 atoms, 16 k-points) to 4.5 min (63 atoms, 200 k-points) on 16 vCPUs (AMD EPYC), summing to 5.8 min.", "r²SCAN single point (16 atoms, 64 k-points, spin-polarised): 23 s on 4 vCPUs (AMD EPYC).", "Together these used 2.1 vCPU-hours.", "Its runs, timed or not, include those on the perfect crystal, but not any shared ones behind its element's energy."]}}